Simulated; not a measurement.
{"step": "Zr(CH3O)(MeCp)(CH3)* → Zr(CH3O)(CH3)* + (MeCp)*", "abbreviations": {"MeCp": "methylcyclopentadienyl, C6H7"}, "face": "D0₂₃-ZrAl₃(110)", "about": "Part of a network of reactions for the thermal atomic layer deposition of ZrAl3 on itself. The slab was cut from the crystal at rev-vdW-DF2's lattice (a = 4.007, c = 17.296 Å), and is 8.6 Å thick, with its lowest 57% of atoms held and Al outermost. In rev-vdW-DF2 it had the lowest surface energy of 26 endings of 5 low-index faces that aren't polar, each in its smallest cell, at chemical potentials midway between those of the film's equilibria with its two neighbouring solids. In rev-vdW-DF2's tests of this slab with Cl, CO and an adatom, a finer k-mesh than the energies' moved an energy of adsorption by up to 0.03 eV (1.9%), a wider cell (where the site was the same) by 0.01 eV (0.7%), and more held layers by 0.05 eV (3.6%), where the percentages are of those energies' mean size. The film is taken to be this form of the crystal, though it may grow in another, or be amorphous.", "method": "Plane-wave PAW DFT in our DFT code. rev-vdW-DF2 made the structures and vibrations, from starts that learned potentials proposed, and r²SCAN+rVV10, optB88-vdW and RPBE are single points on those structures. optB88-vdW is close kin to rev-vdW-DF2, so their agreement shows little, and RPBE has no dispersion, so it binds large fragments too weakly. A star marks what is adsorbed. Each fragment is alone in its cell on a clean face, where a film that grows is crowded and rough. Energies are electronic, with no zero-point energy unless they say so. The slab is Al110Zr30, with its lowest 80 atoms held, in a cell of 2.45 nm² by 27.5 Å, with a dipole correction. Its k-mesh is 2×2 shifted for structures and 2×2 shifted for energies, which are extrapolated from a Gaussian smearing of 0.2 eV. Each energy had a search for lower electronic states. rev-vdW-DF2's also tested for a magnet, and the other methods have spin only where it found one. Wavenumbers are with the slab held still, so by the reduced mass the stretch of a bond to one of its atoms is too low, by up to about half where that atom is much the lighter. Reactants and products are each at their lowest found, and apart, from runs that aren't among those timed here. Atoms count as bonded within 1.22 times the sum of their covalent radii plus 0.1 Å, and hollows of different stacking aren't told apart.", "search": "The learned potential PET-MAD began 32 scans, and refined the lowest, which it also tried at 24 other places. Another learned potential climbed from 32 copies of the lowest tops. DFT tried 2 of the lowest paths, and a lower one may exist. Moves between sites and conformers are taken to be faster than the step. One calculator jumped between all these structures, which is the likely cause of any warning on its trajectory's energy.", "known_errors": ["Against 15 barriers of small molecules on Ru, Rh, Ir and NiAl, derived from measurements (three are those of functionals that match molecular beams, one of them RPBE), the mean absolute error was 0.41 eV (46% of the mean size) in rev-vdW-DF2, 0.50 (55%) in r²SCAN+rVV10, 0.35 (39%) in optB88-vdW and 0.16 (18%) in RPBE. On average rev-vdW-DF2 put the 7 from the gas 0.56 eV (77%) too low, the 5 splittings on the surface 0.29 eV (31%) too low and the 3 recombinations 0.28 eV (22%) too high. In rev-vdW-DF2, 29 differences between them of over 0.2 eV (0.87 on average) were 58% off, and 86% had the right sign. So rev-vdW-DF2 missed our pass mark (0.2 eV and 25%, with differences under 50% off and 85% right in sign). RPBE met it. Trends between faces are barely tested. No measured case had a halogen, a precursor or a large ligand, or was on Mo or a silicide.", "In all 26 whole reactions that were checked against tabulated enthalpies (of metal halides, carbonyls and RuO₄), all four methods put the way from the gaseous precursor to the film too far uphill, by a mean 1.6 to 1.9 eV a molecule (47% to 57% of the mean size). Their spread doesn't show this error, and how it's shared among the steps is unknown.", "A random 162 steps were searched again on PET-MAD alone, about three times as hard and from another seed. In rev-vdW-DF2 its top was over 0.1 eV lower (about 14% of a typical barrier) in 24, and that much higher in 11. Only 10 of the lower ones were converged saddles that lead to the products, and those were at most 0.5 eV lower.", "As a test of the program alone, VASP made r²SCAN+rVV10 single points on the same structures for 1099 steps of smaller fragments without spin. Its barriers differed from our DFT code's by a mean 0.004 eV (0.6% of their mean size), and by at most 0.03."], "outcome": "The top is a saddle that was converged on DFT's forces, with a negative curvature along its mode. DFT relaxations from its two sides gave the structures before and after it. Those could stop at 0.05 eV/Å, so either may be a shelf and no true minimum.", "top_above_the_reactants_eV": {"rev-vdW-DF2": 1.47, "r²SCAN+rVV10": 1.57, "optB88-vdW": 1.43, "RPBE": 1.36, "range": "0.21 eV, 14% of their mean size (0.14 eV without RPBE)"}, "reaction_energy_eV": {"rev-vdW-DF2": 0.83, "r²SCAN+rVV10": 0.96, "optB88-vdW": 0.86, "RPBE": 0.47, "range": "0.49 eV, 63% of their mean size (0.13 eV without RPBE)", "signs": "agree"}, "rates": {"about": "By transition-state theory, at kT/h over the highest in free energy of the top and the two sides, with no tunnelling, diffusion or count of equivalent paths. Where two fragments meet, a constant is per site, and is to be multiplied by both coverages. The adsorbate's atoms vibrate harmonically on a rigid slab, with imaginary modes and those under 50 cm⁻¹ raised to that, which understates the entropy of what is loosely bound.", "°C": [200, 300, 400], "forward": {"rev-vdW-DF2_zero_point_change_to_the_top_eV": -0.08, "rev-vdW-DF2_prefactor_over_the_top_at_300_°C_per_s": "9.1e+12", "log10_rate_constant_per_s": {"rev-vdW-DF2": [-2.0, 0.7, 2.6], "r²SCAN+rVV10": [-3.0, -0.2, 1.8], "optB88-vdW": [-1.5, 1.1, 2.9], "RPBE": [-0.8, 1.7, 3.4], "range": [2.2, 1.9, 1.6], "range_without_RPBE": [1.5, 1.3, 1.1]}}, "backward": {"rev-vdW-DF2_zero_point_change_to_the_top_eV": 0.0, "rev-vdW-DF2_prefactor_over_the_top_at_300_°C_per_s": "1.2e+11", "log10_rate_constant_per_s": {"rev-vdW-DF2": [4.3, 5.5, 6.3], "r²SCAN+rVV10": [4.5, 5.7, 6.5], "optB88-vdW": [5.0, 6.1, 6.8], "RPBE": [1.6, 3.2, 4.4], "range": [3.4, 2.9, 2.4], "range_without_RPBE": [0.7, 0.6, 0.5]}}}, "in_rev-vdW-DF2": {"apart": {"Zr(CH3O)(MeCp)(CH3)*": "Zr to 5 Al; C to 1 Al; O to 1 Al", "Zr(CH3O)(CH3)*": "Zr to 5 Al; C to 1 Al", "(MeCp)*": "C to 1 Al (×2)"}, "along_the_path": {"before": {"eV_against_the_top_on_the_structures_mesh": -0.24, "parting_Zr1–C10_Å": 2.46, "bonded": "Zr to 5 Al and 1 Zr; C to 1 Al; O to 1 Al"}, "top": {"eV_against_the_top_on_the_structures_mesh": 0.0, "parting_Zr1–C10_Å": 3.15, "bonded": "Zr to 5 Al and 1 Zr; C to 1 Al (×2); O to 1 Al"}, "after": {"eV_against_the_top_on_the_structures_mesh": -0.01, "parting_Zr1–C10_Å": 3.53, "bonded": "Zr to 5 Al and 1 Zr; C to 1 Al (×2); O to 1 Al"}}, "at_the_top": {"bonds_to_the_slab_Å": {"Zr1–Al(s)": [2.74, 2.78, 2.86, 2.93, 3.04], "Zr1–Zr(s)": [3.76], "C2–Al(s)": [2.17], "C15–Al(s)": [2.17], "O23–Al(s)": [1.91]}, "own_bonds_Å": {"Zr1–C2": 2.4, "C6–C10": 1.5, "C10–C11": 1.44, "C11–C13": 1.38, "C13–C15": 1.45, "C10–C17": 1.4, "C15–C17": 1.45, "Zr1–O23": 2.15, "C19–O23": 1.43}, "bader_charge_e": -1.02, "bader_charges_e": {"Zr1": 1.25, "C2": -0.76, "C6": 0.0, "C10": -0.1, "C11": -0.07, "C13": -0.06, "C15": -0.46, "C17": -0.11, "C19": 0.47, "O23": -1.35}, "work_function_eV": {"clean": 4.21, "with_it": 3.8}, "d_band_centre_of_the_bonded_atoms_when_clean_eV": 1.24, "largest_move_of_a_slab_atom_Å": 0.34, "wavenumbers_cm-1": "18i 48 74 80 82 93 107 131 138 154 167 174 184 189 219 239 282 297 327 338 373 385 510 588 601 610 622 704 713 781 829 869 913 951 991 999 1002 1008 1060 1123 1146 1161 1206 1215 1292 1350 1355 1367 1383 1408 1412 1419 1431 1435 1455 1493 2794 2818 2881 2918 2943 2957 2990 2998 3024 3029 3095 3098 3117", "structure_Å": "Zr1 0.00 0.00 1.26; C2 -0.07 -2.29 1.98; H3 -0.87 -1.85 2.63; H4 -0.39 -3.34 1.92; H5 0.90 -2.30 2.50; C6 1.11 0.41 4.12; H7 0.19 -0.15 3.87; H8 1.24 0.22 5.20; H9 0.91 1.48 3.99; C10 2.34 -0.02 3.37; C11 2.94 -1.32 3.42; H12 2.50 -2.21 3.88; C13 4.19 -1.27 2.84; H14 4.89 -2.10 2.74; C15 4.42 0.07 2.33; H16 5.41 0.55 2.36; C17 3.24 0.83 2.72; H18 3.15 1.92 2.64; C19 -1.59 2.36 2.84; H20 -1.79 1.54 3.55; H21 -2.54 2.62 2.33; H22 -1.22 3.24 3.40; O23 -0.61 1.96 1.88; Zr(s) 2.25 -1.25 -1.49; Al(s) -0.21 0.16 -1.47; Al(s) 2.16 1.22 -0.01; Al(s) -0.31 2.69 0.15; Al(s) -2.51 -0.93 -0.18; Al(s) -0.12 -2.47 -0.18; Al(s) 4.52 -0.21 0.19"}}, "notes": ["Whatever has over nine atoms other than H is in a wider cell than the rest. Each energy is taken against its own cell's clean slab."], "run_times": ["a search for a fragment's poses with the learned potential PET-MAD (163 atoms): 1,996 s on 16 vCPUs (AMD EPYC).", "a search for a step's saddles with the learned potential PET-MAD (163 atoms): 4,462 s on 16 vCPUs (AMD EPYC).", "rev-vdW-DF2 search for a saddle and its ends in our DFT code, with the learned potential PET-MAD choosing the steps, 2 runs (163 atoms): 1,130 to 2,757 s each on 16 vCPUs (AMD EPYC, Intel Xeon).", "rev-vdW-DF2 relaxation of a slab in our DFT code (140 atoms): 65 s on 16 vCPUs (AMD EPYC).", "rev-vdW-DF2 single point on a slab in our DFT code, with a search for lower electronic states, 3 runs (140 to 163 atoms): 54 to 994 s each on 16 vCPUs (AMD EPYC, Intel Xeon).", "r²SCAN+rVV10 single point on a slab in our DFT code, with a search for lower electronic states, 2 runs (140 to 163 atoms): 318 to 531 s each on 16 vCPUs (Intel Xeon).", "optB88-vdW single point on a slab in our DFT code, with a search for lower electronic states, 2 runs (140 to 163 atoms): 72 to 87 s each on 16 vCPUs (AMD EPYC, Intel Xeon).", "RPBE single point on a slab in our DFT code, with a search for lower electronic states, 2 runs (140 to 163 atoms): 33 to 154 s each on 16 vCPUs (AMD EPYC, Intel Xeon).", "searches for saddles and their ends with a learned potential, and not DFT (163 atoms): 47 s on one shared H100.", "rev-vdW-DF2 force constants of an adsorbate by finite differences in our DFT code, 4 runs (163 atoms): 1,350 to 4,118 s each on 16 vCPUs (AMD EPYC, Intel Xeon)."]}